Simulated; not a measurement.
{"formula": "LaSnSb", "space_group": "Cmcm", "property": "plasma frequency and Fermi velocity", "method": {"name": "r²SCAN+rVV10", "program": "The DFT code and BoltzTraP2 26.3.1", "known_error": "In our tests on 28 metals, its plasma frequencies missed the measured ones by 13% in the median and were mostly too high, most of all in the magnets Fe and FeSn, at 1.7 and 2.6 times the measured."}, "notes": ["BoltzTraP2 interpolated the bands from 3715 irreducible k-points. The sums over the Fermi surface are at 300 K, without spin–orbit coupling. The plasma frequency is Drude's, unscreened. All electrons are taken to have one mean free path λ, which isn't calculated. Correlations that make electrons heavier are left out."], "structure": {"cell": {"a": 4.563, "b": 17.303, "c": 4.415}, "sites": [["La", "4c", 0, 0.1013, 0.25], ["Sn", "4c", 0, 0.7492, 0.25], ["Sb", "4c", 0, 0.4343, 0.25]], "relaxed_in": "r²SCAN+rVV10", "starting_structure": "a calculated one from the Alexandria database"}, "values": {"plasma_frequency_eV": 3.94, "rms_fermi_velocity_1e5_m_per_s": 6.11, "resistivity_times_mean_free_path_1e-16_ohm_m2": 22.2, "lowest_plasma_frequency_eV": 2.92, "highest_plasma_frequency_eV": 4.4, "resistivity_times_mean_free_path_along_best_axis_1e-16_ohm_m2": 18.0, "resistivity_times_mean_free_path_along_worst_axis_1e-16_ohm_m2": 34.9}, "ground_state": {"method": "r²SCAN+rVV10", "program": "dft", "energy_above_hull_meV_per_atom": 130, "magnetic_order": "none"}, "notes_on_the_results": {"notes": ["The plasma frequency is 4.40 eV along c, 4.33 along a and 2.92 along b, with a root mean square of 3.94. On their own k-mesh, these sums have 0.46 states per eV and atom at the Fermi level.", "The resistivity times λ is 18.0 × 10⁻¹⁶ Ω m² along a, 19.6 along c and 34.9 along b, with a harmonic mean of 22.2."]}, "run_times": {"this_property": ["r²SCAN+rVV10 single point with band energies (6 atoms, 280 k-points, bands at 88 k-points): 17 s on 4 vCPUs (AMD EPYC).", "r²SCAN+rVV10 single point with band energies, 9 runs (6 atoms, 280 k-points): from 6 s (bands at 216 k-points) to 29 s (bands at 1,857 k-points) on 16 vCPUs (AMD EPYC), summing to 2.1 min.", "BoltzTraP2, band interpolation and Boltzmann transport, 4 runs (6 atoms, 5 bands): from 5 s (88 irreducible k-points) to 13 s (1,368 irreducible k-points) on 4 vCPUs (Intel Xeon), summing to 32 s.", "BoltzTraP2, band interpolation and Boltzmann transport (6 atoms, 5 bands, 3,715 irreducible k-points): 45 s on 32 vCPUs (Intel Xeon).", "Together these used 61 vCPU-minutes."]}}